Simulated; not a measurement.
{"formula": "ZrRhAs", "space_group": "Pnma", "property": "relaxed structure and formation energy", "method": {"name": "r²SCAN", "program": "dft", "known_error": "On compounds other than oxides and halides in our tests, it missed measured formation enthalpies by 0.06 eV per atom and volumes by 1.6% on average. Its competing phases and elements may have used any of our builds. Put on one zero, their energies agreed within 0.13 meV per atom in nine of ten, but about one magnetic run in fifty ended in another state."}, "notes": ["A learned potential took the relaxation's first steps, and DFT finished it. No distortion of lower symmetry was looked for, except any that an order of spins or orbitals brings, so the crystal may be unstable against one.", "The hull is built from a list of measured and predicted phases of these elements, in the same method. Most of those were relaxed by a learned potential and then loosely by DFT, which in a few left the potential's cell as it was.", "In our tests the cohesive energies of 22 transition metals missed by 0.4 eV per atom on average, and a compound carries its elements' errors in proportion.", "The formation energy is relative to ω-Zr (lower in r²SCAN than its usual form), fcc Rh and black As (not its usual form)."], "caution": "Some of these results are doubtful; see the notes after them.", "structure": {"cell": {"a": 6.652, "b": 3.927, "c": 7.583}, "sites": [["Zr", "4c", 0.0278, 0.25, 0.185], ["Rh", "4c", 0.1413, 0.25, 0.5635], ["As", "4c", 0.2561, 0.25, 0.8793]], "relaxed_in": "r²SCAN", "before_relaxation": {"source": "a calculated one from the Open Quantum Materials Database", "space_group": "Pnma", "cell": {"a": 6.661, "b": 3.95, "c": 7.642}, "sites": [["Zr", "4c", 0.028, 0.25, 0.183], ["Rh", "4c", 0.1425, 0.25, 0.5625], ["As", "4c", 0.2578, 0.25, 0.8779]]}}, "values": {"formation_energy_eV_per_atom": -1.165, "energy_above_hull_meV_per_atom": 0, "cohesive_energy_eV_per_atom": 5.83, "band_gap_eV": 0.0, "states_at_fermi_level_per_eV_per_atom": 0.07, "unenhanced_sommerfeld_coefficient_mJ_per_K2_per_mol_of_atoms": 0.17, "density_g_per_cm3": 9.02, "volume_Å3_per_atom": 16.51, "magnetic_order": "none", "dimensions_of_bonding": 3, "is_polar": false, "nearest_neighbours_Å": {"Rh–As": 2.5, "Zr–As": 2.77}, "neighbours": {"Zr": "5 As (3 at 2.77 and 2 at 2.84 Å), 6 Rh at 2.96 to 3.19 Å and 4 Zr (2 at 3.45 and 2 at 3.47 Å) [1 more As at 3.77 Å]", "Rh": "4 As (2 at 2.50, 1 at 2.51 and 1 at 2.60 Å), 2 Rh at 2.88 Å and 6 Zr at 2.96 to 3.19 Å [RhAs₄ tetrahedron, angles 98 to 117°]", "As": "4 Rh (2 at 2.50, 1 at 2.51 and 1 at 2.60 Å) and 5 Zr (3 at 2.77 and 2 at 2.84 Å)"}, "lowest_mixture_of_other_formulas": [{"formula": "ZrAs", "space_group": "P6_3/mmc", "share_of_atoms": 0.476, "formation_energy_eV_per_atom": -1.332, "structure_is_from": "the Materials Project"}, {"formula": "Zr2Rh5As", "space_group": "Pbam", "share_of_atoms": 0.381, "formation_energy_eV_per_atom": -0.876, "structure_is_by_analogy": true}, {"formula": "Rh2As", "space_group": "Fm-3m", "share_of_atoms": 0.143, "formation_energy_eV_per_atom": -0.525, "structure_is_from": "the Materials Project"}], "energy_above_that_mixture_meV_per_atom": -122}, "notes_on_the_results": {"notes": ["The states at the Fermi level are averaged over about 0.1 eV. Its bands overlap so little that this average may be what gives it most of them, so they and the Sommerfeld coefficient are only rough.", "Through its 5 As, Zr shares edges with 6 Zr and 6 Rh, and corners with 8 Zr (Zr–As–Zr 135 to 138°) and 8 Rh. Through its 4 As, Rh shares edges with 6 Zr and 2 Rh, and corners with 8 Zr and 8 Rh (Rh–As–Rh 103 to 128°).", "Another structure of this formula, one built by analogy with a form of ZrIrAs, in space group F-43m, lies 9 meV per atom above the crystal.", "The relaxed crystal is itself among the listed phases, one built by analogy with a form of ZrRhP.", "No lower state came from starting with parallel spins.", "It has no gap, as the valence and conduction bands overlap, by at least 0.19 eV.", "Its bands, in r²SCAN, touch or overlap only slightly, and that functional can close a real gap."]}, "run_times": {"relaxation_and_ground_state": ["The learned potential PET-MAD, first guess at the structure, which DFT may not use (12 atoms): 14 s on 4 vCPUs (AMD EPYC).", "r²SCAN single point, 6 runs (12 atoms): from 13 s (168 k-points, light settings) to 21 s (168 k-points, spin-polarised, light settings) on 4 vCPUs (AMD EPYC), summing to 1.9 min.", "r²SCAN relaxation (12 atoms, 200 k-points, 6 steps): 16 s on 16 vCPUs (AMD EPYC).", "r²SCAN single point with band energies, 2 runs (12 atoms, 224 k-points): 10 s (bands at 206 k-points) and 34 s (bands at 634 k-points) on 16 vCPUs (AMD EPYC).", "r²SCAN single point with band energies, 2 runs (12 atoms, 224 k-points): 20 s (bands at 37 k-points) and 21 s (bands at 33 k-points) on 4 vCPUs (AMD EPYC).", "Together these used 27 vCPU-minutes."]}}